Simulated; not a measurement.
{"formula": "Ni2PtSi", "space_group": "P4/mmm", "property": "relaxed structure and formation energy", "method": {"name": "r²SCAN", "program": "dft", "known_error": "On alloys and other crystals with few anions or none in our tests, it missed measured formation enthalpies by 0.05 eV per atom and volumes by 1.5% on average. Its competing phases and elements may have used any of our builds. Put on one zero, their energies agreed within 0.13 meV per atom in nine of ten, but about one magnetic run in fifty ended in another state."}, "notes": ["A learned potential took the relaxation's first steps, and DFT finished it. No distortion of lower symmetry was looked for, except any that an order of spins or orbitals brings, so the crystal may be unstable against one.", "The values with spin–orbit coupling rest on a further run, with no atom moved. All the others leave it out.", "The hull is built from a list of measured and predicted phases of these elements, in the same method. Most of those were relaxed by a learned potential and then loosely by DFT, which in a few left the potential's cell as it was.", "In our tests the cohesive energies of 22 transition metals missed by 0.4 eV per atom on average, and a compound carries its elements' errors in proportion.", "The states at the Fermi level are averaged over about 0.1 eV.", "The formation energy is relative to ferromagnetic fcc Ni, fcc Pt and diamond Si."], "structure": {"cell": {"a": 3.604, "c": 3.65}, "sites": [["Ni", "2e", 0, 0.5, 0.5], ["Pt", "1a", 0, 0, 0], ["Si", "1c", 0.5, 0.5, 0]], "relaxed_in": "r²SCAN", "before_relaxation": {"source": "a calculated one from the Alexandria database", "space_group": "P4/mmm", "cell": {"a": 3.637, "c": 3.698}, "sites": [["Ni", "2e", 0, 0.5, 0.5], ["Pt", "1a", 0, 0, 0], ["Si", "1c", 0.5, 0.5, 0]]}}, "values": {"formation_energy_eV_per_atom": -0.445, "energy_above_hull_meV_per_atom": 64, "cohesive_energy_eV_per_atom": 5.36, "band_gap_eV": 0.0, "states_at_fermi_level_per_eV_per_atom": 0.37, "unenhanced_sommerfeld_coefficient_mJ_per_K2_per_mol_of_atoms": 0.87, "density_g_per_cm3": 11.93, "volume_Å3_per_atom": 11.85, "magnetic_order": "none", "formation_energy_with_spin_orbit_eV_per_atom": -0.439, "band_gap_with_spin_orbit_eV": 0.0, "states_at_fermi_level_with_spin_orbit_per_eV_per_atom": 0.38, "dimensions_of_bonding": 3, "is_polar": false, "nearest_neighbours_Å": {"Ni–Ni": 2.55, "Pt–Si": 2.55}, "neighbours": {"Ni": "4 Ni at 2.55 Å, 4 Pt at 2.56 Å and 4 Si at 2.56 Å [cuboctahedron]", "Pt": "4 Si at 2.55 Å and 8 Ni at 2.56 Å [cuboctahedron]", "Si": "4 Pt at 2.55 Å and 8 Ni at 2.56 Å [cuboctahedron]"}, "shortest_distances_of_other_pairs_Å": {"Pt–Pt": 3.6, "Si–Si": 3.6}, "lowest_mixture_of_other_formulas": [{"formula": "Ni3Si", "space_group": "Pm-3m", "share_of_atoms": 0.556, "formation_energy_eV_per_atom": -0.437, "structure_is_from": "the Materials Project"}, {"formula": "Pt2Si", "space_group": "I4/mmm", "share_of_atoms": 0.333, "formation_energy_eV_per_atom": -0.769, "structure_is_from": "the Materials Project"}, {"formula": "Ni3Pt", "space_group": "Pm-3m", "share_of_atoms": 0.111, "formation_energy_eV_per_atom": -0.09, "structure_is_from": "the Materials Project"}], "energy_above_that_mixture_meV_per_atom": 64}, "notes_on_the_results": {"notes": ["Another structure of this formula, one from Alexandria in space group Fmmm, lies 14 meV per atom below the crystal. That structure has a formation energy of −0.458 eV per atom and 11.9 Å³ per atom, and is listed with 8 atoms in its primitive cell. On its own mesh of k-points, that structure's gap is zero in r²SCAN.", "No lower state came from starting with parallel or opposed spins."]}, "run_times": {"relaxation_and_ground_state": ["The learned potential PET-OMat, first guess at the structure, which DFT may not use (4 atoms): 8 s on 4 vCPUs (Intel Xeon).", "r²SCAN single point, 12 runs: from 5 s (4 atoms, 640 k-points, light settings) to 20 s (8 atoms, 7×7×7 k-mesh, spin-polarised, light settings) on 4 vCPUs (Intel Xeon), summing to 2.0 min.", "r²SCAN relaxation (4 atoms, 700 k-points, 5 steps): 9 s on 4 vCPUs (Intel Xeon).", "r²SCAN relaxation (4 atoms, 4,212 k-points, 4 steps): 12 s on 16 vCPUs (Intel Xeon).", "r²SCAN single point with band energies (4 atoms, 896 k-points, bands at 382 k-points): 9 s on 4 vCPUs (Intel Xeon).", "r²SCAN single point with density of states (4 atoms, 2,662 k-points): 16 s on 4 vCPUs (Intel Xeon).", "r²SCAN+SOC single point with density of states (4 atoms, 2,662 k-points): 25 s on 16 vCPUs (Intel Xeon).", "Together these used 21 vCPU-minutes."]}}